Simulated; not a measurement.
{"formula": "Sr2Au6ZnSi", "space_group": "R-3m", "property": "relaxed structure and formation energy", "method": {"name": "r²SCAN", "program": "dft", "known_error": "On alloys and other crystals with few anions or none in our tests, it missed measured formation enthalpies by 0.05 eV per atom and volumes by 1.5% on average. Its competing phases and elements may have used any of our builds. Put on one zero, their energies agreed within 0.13 meV per atom in nine of ten, but about one magnetic run in fifty ended in another state."}, "notes": ["The values with spin–orbit coupling rest on a further run, with no atom moved. All the others leave it out.", "The hull is built from a list of measured and predicted phases of these elements, in the same method. Most of those were relaxed by a learned potential and then loosely by DFT, which in a few left the potential's cell as it was.", "In our tests the cohesive energies of 22 transition metals missed by 0.4 eV per atom on average, and a compound carries its elements' errors in proportion.", "The states at the Fermi level are averaged over about 0.1 eV.", "The formation energy is relative to fcc Sr (ferromagnetic in r²SCAN, unlike the real metal; the moments lower that metal by about 8 meV per Sr atom), fcc Au, hcp Zn and diamond Si.", "Our list of phases has no other structure of this formula, so none was compared."], "values": {"formation_energy_eV_per_atom": -0.522, "energy_above_hull_meV_per_atom": 84, "cohesive_energy_eV_per_atom": 3.55, "band_gap_eV": 0.0, "states_at_fermi_level_per_eV_per_atom": 0.35, "unenhanced_sommerfeld_coefficient_mJ_per_K2_per_mol_of_atoms": 0.83, "density_g_per_cm3": 10.61, "volume_Å3_per_atom": 22.7, "magnetic_order": "none", "formation_energy_with_spin_orbit_eV_per_atom": -0.527, "band_gap_with_spin_orbit_eV": 0.0, "states_at_fermi_level_with_spin_orbit_per_eV_per_atom": 0.36, "dimensions_of_bonding": 3, "is_polar": false, "nearest_neighbours_Å": {"Au–Si": 2.43, "Au–Zn": 2.54, "Sr–Au": 3.46}, "neighbours": {"Sr": "12 Au (3 at 3.46, 6 at 3.52 and 3 at 3.56 Å), 1 Si at 3.79 Å, 3 Zn at 3.97 Å and 3 Sr at 4.25 Å [3 more Si at 4.38 Å]", "Au": "1 Si at 2.43 Å, 1 Zn at 2.54 Å (Si–Au–Zn 155°), 4 Au (2 at 2.87 and 2 at 2.98 Å) and 4 Sr (1 at 3.46, 2 at 3.52 and 1 at 3.56 Å)", "Zn": "6 Au at 2.54 Å", "Si": "6 Au at 2.43 Å"}, "lowest_mixture_of_other_formulas": [{"formula": "SrAu3Si", "space_group": "P4/nmm", "share_of_atoms": 0.5, "formation_energy_eV_per_atom": -0.606, "structure_is_by_analogy": true}, {"formula": "Sr2Au6Zn3", "space_group": "R-3c", "share_of_atoms": 0.367, "formation_energy_eV_per_atom": -0.593, "structure_is_from": "the Materials Project"}, {"formula": "SrAu5", "space_group": "P6/mmm", "share_of_atoms": 0.067, "formation_energy_eV_per_atom": -0.482, "structure_is_from": "the Materials Project"}, {"formula": "SrAu2", "space_group": "Imma", "share_of_atoms": 0.067, "formation_energy_eV_per_atom": -0.793, "structure_is_from": "the Materials Project"}], "energy_above_that_mixture_meV_per_atom": 84}, "structure": {"cell": {"a": 6.701, "c": 17.511}, "sites": [["Sr", "6c", 0, 0, 0.2833], ["Au", "18h", 0.1429, 0.8571, 0.1097], ["Zn", "3a", 0, 0, 0], ["Si", "3b", 0, 0, 0.5]], "relaxed_in": "r²SCAN", "before_relaxation": {"source": "a calculated one from the Alexandria database", "space_group": "C2/m", "cell": {"a": 11.736, "b": 6.665, "c": 7.148, "beta": 122.86}, "sites": [["Sr", "4i", 0.2792, 0, 0.844], ["Au", "4i", 0.2526, 0, 0.3121], ["Au", "8j", 0.0429, 0.2189, 0.3286], ["Zn", "2a", 0, 0, 0], ["Si", "2d", 0, 0.5, 0.5]]}}, "notes_on_the_results": {"notes": ["DFT reaches this structure both by itself and after a learned potential has taken the relaxation's first steps. No distortion of lower symmetry was looked for, except any that an order of spins or orbitals brings, so the crystal may be unstable against one.", "The crystal's relaxation began in space group C2/m with 10 atoms in the primitive cell, and ended within 0.03 Å of the higher symmetry of space group R-3m.", "No lower state came from starting with parallel spins."]}, "run_times": {"relaxation_and_ground_state": ["The learned potential PET-MAD, first guess at the structure, which DFT may not use (10 atoms): 14 s on 4 vCPUs (AMD EPYC).", "r²SCAN single point, 3 runs (10 atoms): from 19 s (144 k-points, light settings) to 26 s (48 k-points, spin-polarised) on 4 vCPUs (Intel Xeon), summing to 69 s.", "r²SCAN single point, 2 runs (10 atoms, 144 k-points, spin-polarised, light settings): 12 to 14 s each on 16 vCPUs (Intel Xeon).", "r²SCAN relaxation, 3 runs (10 atoms): from 7 s (4×4×4 k-mesh, 5 steps) to 48 s (384 k-points, 5 steps) on 16 vCPUs (Intel Xeon), summing to 82 s.", "r²SCAN single point with band energies (10 atoms, 200 k-points, bands at 282 k-points): 29 s on 16 vCPUs (Intel Xeon).", "r²SCAN single point with density of states (10 atoms, 100 k-points, 800-point k-mesh for the density of states): 22 s on 16 vCPUs (Intel Xeon).", "r²SCAN+SOC single point with density of states (10 atoms, 100 k-points, 800-point k-mesh for the density of states): 89 s on 16 vCPUs (Intel Xeon).", "Together these used 72 vCPU-minutes."]}}